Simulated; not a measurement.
{"step": "CH3C(O)CHCHCHCH* → CH3C(O)CHCHCHC* + H*", "face": "Rh(211)", "about": "Part of a network of reactions for the thermal atomic layer deposition of Rh on itself. The slab was cut from the crystal at rev-vdW-DF2's lattice (a = 3.811 Å), and is 8.4 Å thick, with its lowest 50% of atoms held. It has (111) terraces three atoms wide, between (100) steps. In rev-vdW-DF2's tests of this slab with Cl, CO and an adatom, a finer k-mesh than the energies' moved an energy of adsorption by up to 0.02 eV (1.3%), a wider cell (where the site was the same) by 0.006 eV (0.4%), and more held layers by 0.03 eV (1.7%), where the percentages are of those energies' mean size. The clean slab has no moment in rev-vdW-DF2, but r²SCAN+rVV10 has a magnetic state that is 2 meV an atom lower, which isn't used.", "method": "Plane-wave PAW DFT in our DFT code. rev-vdW-DF2 made the structures and vibrations, from starts that learned potentials proposed, and r²SCAN+rVV10, optB88-vdW and RPBE are single points on those structures. optB88-vdW is close kin to rev-vdW-DF2, so their agreement shows little, and RPBE has no dispersion, so it binds large fragments too weakly. A star marks what is adsorbed. Each fragment is alone in its cell on a clean face, where a film that grows is crowded and rough. Energies are electronic, with no zero-point energy unless they say so. The slab is Rh72, with its lowest 36 atoms held, in a cell of 1.07 nm² by 25 Å, with a dipole correction. Its k-mesh is 2×2 shifted for structures and 3×3 for energies, which are extrapolated from a Gaussian smearing of 0.2 eV. Each energy had a search for lower electronic states. rev-vdW-DF2's also tested for a magnet, and the other methods have spin only where it found one. Wavenumbers are with the slab held still, so by the reduced mass the stretch of a bond to one of its atoms is too low, by up to about half where that atom is much the lighter. Reactants and products are each at their lowest found, and apart, from runs that aren't among those timed here. Atoms count as bonded within 1.22 times the sum of their covalent radii plus 0.1 Å, and hollows of different stacking aren't told apart.", "search": "The learned potential PET-MAD began 18 scans and 40 guesses with the bonds half made, and refined the lowest, which it also tried at 24 other places. Another learned potential climbed from 32 copies of the lowest tops. DFT tried 4 of the lowest paths, and a lower one may exist. Moves between sites and conformers are taken to be faster than the step. One calculator jumped between all these structures, which is the likely cause of any warning on its trajectory's energy.", "known_errors": ["Against 15 barriers of small molecules on Ru, Rh, Ir and NiAl, derived from measurements (three are those of functionals that match molecular beams, one of them RPBE), the mean absolute error was 0.41 eV (46% of the mean size) in rev-vdW-DF2, 0.50 (55%) in r²SCAN+rVV10, 0.35 (39%) in optB88-vdW and 0.16 (18%) in RPBE. On average rev-vdW-DF2 put the 7 from the gas 0.56 eV (77%) too low, the 5 splittings on the surface 0.29 eV (31%) too low and the 3 recombinations 0.28 eV (22%) too high. In rev-vdW-DF2, 29 differences between them of over 0.2 eV (0.87 on average) were 58% off, and 86% had the right sign. So rev-vdW-DF2 missed our pass mark (0.2 eV and 25%, with differences under 50% off and 85% right in sign). RPBE met it. Trends between faces are barely tested. No measured case had a halogen, a precursor or a large ligand, or was on Mo or a silicide.", "A random 162 steps were searched again on PET-MAD alone, about three times as hard and from another seed. In rev-vdW-DF2 its top was over 0.1 eV lower (about 14% of a typical barrier) in 24, and that much higher in 11. Only 10 of the lower ones were converged saddles that lead to the products, and those were at most 0.5 eV lower.", "As a test of the program alone, VASP made r²SCAN+rVV10 single points on the same structures for 1099 steps of smaller fragments without spin. Its barriers differed from our DFT code's by a mean 0.004 eV (0.6% of their mean size), and by at most 0.03."], "outcome": "The top is a saddle that was converged on DFT's forces, with a negative curvature along its mode. DFT relaxations from its two sides gave the structures before and after it. Those could stop at 0.05 eV/Å, so either may be a shelf and no true minimum.", "top_above_the_reactants_eV": {"rev-vdW-DF2": 0.25, "r²SCAN+rVV10": 0.16, "optB88-vdW": 0.4, "RPBE": 0.56, "range": "0.40 eV, 117% of their mean size (0.24 eV without RPBE)"}, "reaction_energy_eV": {"rev-vdW-DF2": -0.6, "r²SCAN+rVV10": -0.66, "optB88-vdW": -0.56, "RPBE": -0.61, "range": "0.10 eV, 16% of their mean size (0.10 eV without RPBE)", "signs": "agree"}, "rates": {"about": "By transition-state theory, at kT/h over the highest in free energy of the top and the two sides, with no tunnelling, diffusion or count of equivalent paths. Where two fragments meet, a constant is per site, and is to be multiplied by both coverages. The adsorbate's atoms vibrate harmonically on a rigid slab, with imaginary modes and those under 50 cm⁻¹ raised to that, which understates the entropy of what is loosely bound.", "°C": [200, 300, 400], "forward": {"rev-vdW-DF2_zero_point_change_to_the_top_eV": -0.16, "rev-vdW-DF2_prefactor_over_the_top_at_300_°C_per_s": "6.1e+12", "log10_rate_constant_per_s": {"rev-vdW-DF2": [11.7, 11.9, 12.1], "r²SCAN+rVV10": [12.7, 12.7, 12.8], "optB88-vdW": [10.2, 10.7, 11.1], "RPBE": [8.4, 9.2, 9.8], "range": [4.3, 3.5, 3.0], "range_without_RPBE": [2.5, 2.0, 1.7]}}, "backward": {"rev-vdW-DF2_zero_point_change_to_the_top_eV": -0.03, "rev-vdW-DF2_prefactor_over_the_top_at_300_°C_per_s": "4.3e+12", "log10_rate_constant_per_s": {"rev-vdW-DF2": [3.8, 5.4, 6.5], "r²SCAN+rVV10": [4.1, 5.6, 6.7], "optB88-vdW": [2.7, 4.5, 5.7], "RPBE": [0.4, 2.6, 4.1], "range": [3.7, 3.0, 2.6], "range_without_RPBE": [1.4, 1.1, 1.0]}}}, "in_rev-vdW-DF2": {"apart": {"CH3C(O)CHCHCHCH*": "C to 2 Rh; C to 1 Rh (×4); O to 1 Rh", "CH3C(O)CHCHCHC*": "C to 3 Rh; C to 1 Rh (×4); O to 1 Rh", "H*": "H to 2 Rh"}, "along_the_path": {"before": {"eV_against_the_top_on_the_structures_mesh": -0.01, "parting_C1–H2_Å": 1.27, "bonded": "C to 4 Rh; H to 2 Rh; C to 1 Rh (×4); O to 2 Rh"}, "top": {"eV_against_the_top_on_the_structures_mesh": 0.0, "parting_C1–H2_Å": 1.38, "bonded": "C to 4 Rh; H to 2 Rh; C to 1 Rh (×4); O to 2 Rh"}, "after": {"eV_against_the_top_on_the_structures_mesh": -0.77, "parting_C1–H2_Å": 2.78, "bonded": "C to 4 Rh; H to 3 Rh; C to 1 Rh (×4); O to 2 Rh"}}, "at_the_top": {"bonds_to_the_slab_Å": {"C1–Rh(s)": [2.11, 2.13, 2.22, 2.29], "H2–Rh(s)": [1.84, 1.85], "C3–Rh(s)": [2.21], "C5–Rh(s)": [2.15], "C7–Rh(s)": [2.16], "C9–Rh(s)": [2.34], "O14–Rh(s)": [2.2, 2.22]}, "own_bonds_Å": {"C1–H2": 1.38, "C1–C3": 1.47, "C3–C5": 1.43, "C5–C7": 1.46, "C7–C9": 1.43, "C9–C10": 1.51, "C9–O14": 1.34}, "bader_charge_e": -0.76, "bader_charges_e": {"C1": -0.36, "C3": -0.06, "C5": -0.06, "C7": -0.08, "C9": 0.56, "C10": 0.02, "O14": -1.02}, "work_function_eV": {"clean": 5.15, "with_it": 4.59}, "d_band_centre_of_the_bonded_atoms_when_clean_eV": -1.73, "largest_move_of_a_slab_atom_Å": 0.19, "wavenumbers_cm-1": "249i 86 138 165 187 220 257 279 333 354 367 426 454 518 562 585 642 682 802 831 856 897 935 986 990 1081 1146 1181 1262 1288 1315 1338 1349 1409 1412 1432 2914 2983 3005 3009 3019 3021", "structure_Å": "C1 0.00 0.00 0.22; H2 -0.71 -0.82 1.07; C3 0.95 0.74 1.07; H4 1.72 0.14 1.56; C5 0.85 2.12 1.45; H6 1.61 2.48 2.15; C7 -0.40 2.87 1.38; H8 -1.32 2.31 1.52; C9 -0.46 4.27 1.69; C10 -1.68 4.79 2.42; H11 -1.54 4.60 3.50; H12 -1.80 5.87 2.28; H13 -2.59 4.27 2.09; O14 0.62 5.07 1.70; Rh(s) -0.77 1.18 -1.35; Rh(s) 1.31 -0.49 -1.38; Rh(s) -0.12 -2.21 0.03; Rh(s) -2.22 -0.53 0.05; Rh(s) 1.69 2.07 -0.54; Rh(s) -0.50 3.75 -0.59; Rh(s) -0.09 6.33 0.02; Rh(s) 1.99 4.64 0.03"}}, "run_times": ["a search for a fragment's poses with the learned potential PET-MAD (86 atoms): 790 s on 16 vCPUs (AMD EPYC).", "a search for a step's saddles with the learned potential PET-MAD (86 atoms): 510 s on 16 vCPUs (AMD EPYC).", "rev-vdW-DF2 search for a saddle and its ends in our DFT code, with the learned potential PET-MAD choosing the steps, 2 runs (86 atoms): 571 to 898 s each on 16 vCPUs (AMD EPYC, Intel Xeon).", "rev-vdW-DF2 relaxation of a slab in our DFT code (72 atoms): 34 s on 16 vCPUs (AMD EPYC).", "rev-vdW-DF2 single point on a slab in our DFT code, with a search for lower electronic states, 3 runs (72 to 86 atoms): 25 to 370 s each on 16 vCPUs (AMD EPYC).", "r²SCAN+rVV10 single point on a slab in our DFT code, with a search for lower electronic states, 2 runs (72 to 86 atoms): 122 to 242 s each on 16 vCPUs (AMD EPYC).", "optB88-vdW single point on a slab in our DFT code, with a search for lower electronic states, 2 runs (72 to 86 atoms): 38 to 177 s each on 16 vCPUs (AMD EPYC, Intel Xeon).", "RPBE single point on a slab in our DFT code, with a search for lower electronic states, 2 runs (72 to 86 atoms): 29 to 84 s each on 16 vCPUs (AMD EPYC, Intel Xeon).", "searches for saddles and their ends with a learned potential, and not DFT (86 atoms): 23 s on one shared H100.", "rev-vdW-DF2 force constants of an adsorbate by finite differences in our DFT code, 3 runs (86 atoms): 655 to 1,295 s each on 16 vCPUs (Intel Xeon)."]}